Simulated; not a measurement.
{"formula": "NpIn3", "space_group": "Pm-3m", "property": "orbital make-up of the electronic states", "method": {"name": "r²SCAN, with Löwdin's projections of the states", "program": "our DFT code", "known_error": "In our tests on 61 crystals, our DFT code and VASP agreed within 0.05 eV on a centre and 1 point on a share nine times in ten, but another choice of orbitals often changes a share by 10 to 60% of itself, and typically moves a centre by 0.1 eV, or by 0.3 for an early metal's d and 0.7 for a metal's p."}, "notes": ["Our DFT code projects the states on free atoms' orbitals, made orthogonal by Löwdin's method, and our own script averages over energy, so counts and shares are approximate.", "A shell's centre is the mean energy of the middle 80% of its filled states, over all its element's atoms, and its marks are the means around their 10% and 90% points. Its count includes its share of the bonds, so a formally empty shell has one too.", "Energies are from the Fermi level, and states are counted down to −12 eV, or −17 for Np 6d, In 5s and In 5p. A shell may have gaps between its marks, so its centre is a mean and needn't be a level. Weight in a distant band can pull a mark far out, and the centre too.", "In reality the 5f states of Np are much changed by spin–orbit coupling and by correlation, which are left out, so their figures are only a rough guide.", "Densities of states are of both spins, and are converged to about 5%, except beside narrow peaks and in dips. Those at the Fermi level are averaged over about 0.1 eV, so beside a steep edge they take in its tail.", "The rest of the states lies in shells that aren't named, such as most elements' outer s, or in no orbital, as between the atoms. Most metals' empty p shells aren't projected on, so their neighbours' counts and shares take in part of that weight.", "The d shell of Np is wide enough to take in part of the neighbours' states, so its weight in the filled states and at the Fermi level can be too high.", "These states are calculated without spin–orbit coupling, which would split In 5p.", "The remaining notes are on the crystal's structure and ground state.", "A partly filled 5f shell has several states in r²SCAN, and a calculation can end in one that is up to 0.1 eV per atom above the lowest, with another gap and another ranking of the magnetic orders. In our tests, r²SCAN's volumes for metals with moments on uranium, plutonium or americium ran from 6% too small to 15% too large.", "The ground state's moments on neptunium are the spins alone, without the orbital moments that spin–orbit coupling brings. The real moments on neptunium, and their order, may be quite different, and in many such metals they vanish.", "DFT can miss strong correlation in the 5f bands of neptunium, so the real states at the Fermi level may be quite different.", "r²SCAN can give a metal moments that are too large, or that the real one lacks, and can choose the wrong order."], "caution": "The crystal's structure or ground state is in some doubt; see the notes after the results.", "structure": {"cell": {"a": 4.638}, "sites": [["Np", "1a", 0, 0, 0], ["In", "3c", 0, 0.5, 0.5]], "relaxed_in": "r²SCAN", "starting_structure": "a calculated one from the Materials Project"}, "values": {"filled_shells": {"Np 6d": {"electrons_per_atom": 2.8, "centre_eV": -2.45, "lower_mark_eV": -6.2, "upper_mark_eV": -0.5}, "Np 5f": {"electrons_per_atom": 4.0, "centre_eV": -1.29, "lower_mark_eV": -1.9, "upper_mark_eV": -0.8}, "In 5s": {"electrons_per_atom": 1.1, "centre_eV": -5.45, "lower_mark_eV": -8.2, "upper_mark_eV": -2.5}, "In 5p": {"electrons_per_atom": 1.8, "centre_eV": -2.93, "lower_mark_eV": -7.1, "upper_mark_eV": -0.8}}, "states_at_the_fermi_level_per_eV_per_atom": 0.54, "mean_states_per_eV_per_atom_in_ranges_from_the_fermi_level": {"−1.5 to 0 eV": 0.96, "−0.3 to 0 eV": 0.45, "0 to 0.3 eV": 0.59, "0 to 1.5 eV": 0.98}, "shares_at_the_fermi_level_percent": {"Np 5f": 31, "In 5p": 31, "Np 6d": 24, "In 5s": 12, "the rest": 3}, "states_at_the_fermi_level_per_eV_per_atom_of_its_element": {"Np 6d": 0.51, "Np 5f": 0.66, "In 5s": 0.083, "In 5p": 0.22}}, "ground_state": {"method": "r²SCAN", "program": "our DFT code", "energy_above_hull_meV_per_atom": 0, "magnetic_order": "antiferromagnetic", "kind_of_order_is_decided_in_this_method": false}, "notes_on_the_results": {"notes": ["Within 1.5 eV of the Fermi level the density of states, per eV and atom and averaged over about 0.1 eV, is highest (2.42) at −1.15 eV. It stays above half of that from −1.83 to −0.98 eV. Within 1.5 eV of the Fermi level it is lowest (0.39) at −0.50 eV.", "The remaining notes are on the crystal's structure and ground state.", "Its orders lie further apart than couplings of spins could put them, mostly by their fillings of the 5f orbitals, so the order is in doubt."]}, "run_times": {"this_property": ["Our DFT code, r²SCAN single point with density of states (8 atoms, 288 k-points, 1,400-point k-mesh for the density of states, spin-polarised): 22 s on 16 vCPUs (AMD EPYC)."]}}